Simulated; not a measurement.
{"formula": "BaAu2GeS4", "space_group": "I222", "property": "phonon spectrum", "method": {"name": "harmonic phonons by finite displacements in r²SCAN+rVV10", "program": "The DFT code for the forces and phonopy 4.13 for the dynamical matrices, with our own scripts for the force constants, their interpolation and the sums", "known_error": "In our tests of r²SCAN on insulators without moments, the highest optical frequency at Γ, without any longitudinal shift, was typically 1.3% from the measured one (91 crystals) and the entropy at 298 K 1.2% (62), with nine in ten within about 6 and 4%, but one soft polar mode was 30% too low. Those tests had phonopy's usual interpolation, and not this one, which hasn't been tested against measurement. It's least sure for the softest sound waves, which it can make too stiff or too soft, and so for the displacements, above all in layers, chains or molecules."}, "notes": ["The force constants are from frozen waves at 5 distinct wavevectors, on a superlattice that is at least 12 Å across.", "The LO–TO splitting is from Born charges and ε∞ found by perturbation theory with r²SCAN.", "The optical frequencies at Γ are without the shift of the longitudinal modes.", "The sums over the modes are given whether or not the crystal survives to each temperature, and leave out anharmonicity and thermal expansion.", "An instability between the calculated wavevectors could be missed, as could a weak one to a uniform strain.", "The Debye temperature is that of a Debye spectrum with the same mean frequency, and can lie far from the usual one, which rests on the sound waves.", "Wavevectors q are in the reciprocal axes of the conventional cell.", "The values leave out spin–orbit coupling."], "caution": "The crystal's structure or ground state is in some doubt; see the notes after the results.", "structure": {"cell": {"a": 6.365, "b": 7.697, "c": 8.048}, "sites": [["Ba", "2a", 0, 0, 0], ["Au", "4j", 0, 0.5, 0.1805], ["Ge", "2c", 0, 0, 0.5], ["S", "8k", 0.1976, 0.1696, 0.6636]], "relaxed_in": "r²SCAN+rVV10", "starting_structure": "a calculated one, made by putting other elements into a structure from the Materials Project or the Crystallography Open Database and relaxing it with the learned potential PET-OMat"}, "values": {"has_imaginary_modes": false, "highest_frequency_cm-1": 388, "optical_frequencies_at_gamma_cm-1": [38, 40, 54, 69, 76, 88, 88, 122, 148, 162, 164, 194, 210, 308, 311, 317, 326, 340, 368, 371, 375], "highest_longitudinal_frequency_at_gamma_cm-1": 388, "frequencies_at_zone_boundary_cm-1": {"q = (1/2, 1/2, 0)": [13, 31, 45, 48, 52, 63, 70, 73, 80, 88, 122, 129, 165, 178, 192, 208, 310, 314, 317, 327, 342, 374, 377, 380], "q = (0, 0, 1)": [24, 38, 46, 51, 55, 60, 76, 79, 88, 104, 130, 143, 159, 167, 203, 206, 286, 324, 325, 325, 346, 363, 376, 386], "q = (0, 1/2, 1/2)": [27, 29, 43, 47, 49, 53, 75, 88, 93, 94, 115, 147, 162, 167, 195, 215, 297, 316, 321, 326, 345, 366, 372, 384], "q = (1/2, 0, 1/2)": [29, 41, 47, 49, 55, 58, 70, 81, 84, 86, 104, 131, 168, 177, 188, 215, 309, 312, 319, 328, 344, 372, 378, 380]}, "dispersion_cm-1": {"(ζ, 0, 0)": {"ζ = 0": [0, 0, 0, 40, 44, 54, 69, 76, 88, 89, 122, 149, 162, 169, 194, 210, 308, 311, 325, 326, 340, 371, 375, 387], "ζ = 1/4*": [18, 22, 40, 44, 53, 55, 63, 72, 85, 87, 120, 140, 166, 170, 193, 210, 310, 311, 322, 327, 342, 373, 375, 384], "ζ = 1/2*": [16, 40, 49, 50, 52, 56, 69, 70, 83, 84, 121, 129, 170, 175, 190, 208, 309, 314, 317, 329, 344, 377, 377, 378], "ζ = 3/4*": [32, 37, 49, 51, 55, 59, 62, 76, 88, 96, 126, 138, 165, 169, 199, 207, 294, 320, 323, 327, 345, 368, 376, 383], "ζ = 1": [24, 38, 46, 51, 55, 60, 76, 79, 88, 104, 130, 143, 159, 167, 203, 206, 286, 324, 325, 325, 346, 363, 376, 386]}, "(0, ζ, 0)": {"ζ = 0": [0, 0, 0, 38, 49, 54, 69, 77, 89, 97, 122, 148, 164, 167, 194, 210, 308, 311, 317, 334, 340, 368, 375, 381], "ζ = 1/4*": [14, 18, 28, 39, 53, 53, 71, 75, 88, 97, 123, 148, 165, 166, 195, 209, 303, 313, 320, 329, 343, 367, 376, 381], "ζ = 1/2*": [22, 33, 41, 45, 52, 61, 74, 74, 87, 98, 126, 147, 162, 166, 198, 207, 295, 318, 323, 325, 346, 365, 379, 380], "ζ = 3/4*": [25, 37, 44, 50, 54, 62, 75, 77, 88, 101, 128, 145, 160, 167, 202, 206, 289, 323, 324, 324, 347, 364, 377, 384], "ζ = 1": [24, 38, 46, 51, 55, 60, 76, 79, 88, 104, 130, 143, 159, 167, 203, 206, 286, 324, 325, 325, 346, 363, 376, 386]}, "(0, 0, ζ)": {"ζ = 0": [0, 0, 0, 38, 40, 54, 73, 76, 88, 89, 128, 148, 162, 164, 194, 231, 310, 311, 317, 326, 340, 368, 371, 388], "ζ = 1/4*": [12, 17, 27, 41, 43, 54, 76, 77, 89, 91, 121, 148, 161, 165, 195, 229, 302, 317, 318, 326, 341, 367, 372, 387], "ζ = 1/2*": [20, 33, 40, 46, 50, 53, 75, 86, 89, 97, 112, 146, 160, 166, 196, 223, 294, 320, 322, 326, 343, 366, 374, 385], "ζ = 3/4*": [24, 40, 43, 50, 53, 57, 76, 83, 88, 102, 122, 144, 159, 167, 198, 214, 289, 323, 324, 326, 345, 364, 375, 385], "ζ = 1": [24, 38, 46, 51, 55, 60, 76, 79, 88, 104, 130, 143, 159, 167, 203, 206, 286, 324, 325, 325, 346, 363, 376, 386]}}, "density_of_states": {"bin_width_cm-1": 20, "percent_of_modes": [1, 8, 16, 7, 10, 3, 4, 2, 8, 4, 4, 0, 0, 0, 2, 8, 7, 4, 9, 3]}, "mean_frequency_cm-1": 180, "mean_frequency_by_element_cm-1": {"Ba": 68, "Au": 75, "Ge": 205, "S": 254}, "debye_temperature_of_the_mean_frequency_K": 345, "widest_gap_cm-1": 55, "branch_groups": [{"branches": 12, "range_cm-1": [0, 149], "kinetic_energy_percent": {"Au": 46, "Ba": 24, "S": 17, "Ge": 12}}, {"branches": 2, "range_cm-1": [159, 178], "kinetic_energy_percent": {"S": 76, "Ge": 17}}, {"branches": 2, "range_cm-1": [188, 231], "kinetic_energy_percent": {"S": 89}}, {"branches": 5, "range_cm-1": [286, 347], "kinetic_energy_percent": {"S": 92}}, {"branches": 3, "range_cm-1": [363, 388], "kinetic_energy_percent": {"S": 68, "Ge": 32}}], "zero_point_energy_meV_per_atom": 33.5, "vibrational_free_energy_meV_per_atom": {"50 K": 32, "100 K": 26, "200 K": 2, "298 K": -31, "600 K": -177, "1000 K": -429}, "vibrational_entropy_J_per_K_mol_atoms": {"50 K": 7.4, "100 K": 15.9, "200 K": 28.5, "298 K": 37.3, "600 K": 53.9, "1000 K": 66.5}, "isochoric_heat_capacity_J_per_K_mol_atoms": {"50 K": 9.5, "100 K": 15.2, "200 K": 20.9, "298 K": 22.9, "600 K": 24.4, "1000 K": 24.7}, "isochoric_specific_heat_at_298_K_J_per_g_K": 0.25, "mean_on_site_force_constant_N_per_m": {"Ba": 47, "Au": 119, "Ge": 248, "S": 142}, "rms_displacement_along_one_axis_at_298_K_Å": {"Ba": 0.145, "Au": 0.135, "Ge": 0.115, "S": 0.131}, "rms_displacement_along_one_axis_at_0_K_Å": {"Ba": 0.047, "Au": 0.041, "Ge": 0.043, "S": 0.055}, "rms_displacement_by_axis_at_298_K_Å": {"Ba": {"a": 0.157, "b": 0.152, "c": 0.122}, "Au": {"a": 0.121, "b": 0.155, "c": 0.127}, "Ge": {"a": 0.097, "b": 0.113, "c": 0.132}, "S": {"a": 0.125, "b": 0.126, "c": 0.142}}}, "ground_state": {"method": "r²SCAN+rVV10", "program": "dft", "energy_above_hull_meV_per_atom": 16, "magnetic_order": "none"}, "notes_on_the_results": {"notes": ["For the interpolation, each force constant, apart from the dipoles' part, which is summed by Ewald's method, is shared among its pair's periodic images, with weights that fall as the seventh power of their distance, and the shares are then adjusted to meet Born and Huang's conditions of rotational invariance and zero stress. That leaves the modes at the superlattice's own wavevectors as they were calculated.", "The zone's boundary is listed only where a wave doubles the cell. The softest mode there has 46% of its kinetic energy on Au, 27% on S, 14% on Ba and 12% on Ge. S moves furthest.", "The dispersion's lines are in the reciprocal axes of the conventional cell, and run from Γ up to the wave that doubles the primitive cell. A point with * is interpolated, which is least sure for the lowest branches, and can make a real mode imaginary, or an imaginary one real. At ζ = 0 the longitudinal modes have their shift for that direction.", "The remaining notes are on the crystal's structure and ground state.", "The crystal lies 16 meV per atom above another structure of this formula, one built by analogy with a form of BaAu₂SnS₄, in space group C222_1.", "At its size, the gap in r²SCAN+rVV10 is typically 20 to 40% too narrow, by our tests, and can be under half the real one."]}, "run_times": {"this_property": ["r²SCAN+rVV10 single point, 15 runs (8 atoms, 128 k-points): 12 to 21 s each on 4 vCPUs (AMD EPYC), summing to 4.6 min.", "r²SCAN+rVV10 single point, 43 runs (16 atoms, 64 k-points): 11 to 34 s each on 16 vCPUs, summing to 11 min.", "r²SCAN DFPT permittivity and Born charges with their ground state (8 atoms, 5×5×5 k-mesh, further k-points of its own for the field's response): 24 s on 16 vCPUs (AMD EPYC).", "phonopy, phonon spectrum and thermal properties from given force constants (8 atoms): 3 s on 4 vCPUs (AMD EPYC).", "phonopy, phonon spectrum and thermal properties from given force constants (8 atoms): 8 s on 1 vCPU (Intel Xeon).", "phonopy, phonon density of states from given force constants (8 atoms): 3 s on 1 vCPU (Intel Xeon).", "phonopy, phonon dispersion from given force constants (8 atoms): 1 s on 1 vCPU (Intel Xeon).", "Together these used 3.5 vCPU-hours."]}}